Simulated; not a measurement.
{"formula": "Sc3AgGa12", "space_group": "P4/mmm", "property": "orbital make-up of the electronic states", "method": {"name": "r²SCAN, with Löwdin's projections of the states", "program": "our DFT code", "known_error": "In our tests on 61 crystals, our DFT code and VASP agreed within 0.05 eV on a centre and 1 point on a share nine times in ten, but another choice of orbitals often changes a share by 10 to 60% of itself, and typically moves a centre by 0.1 eV, or by 0.3 for an early metal's d and 0.7 for a metal's p."}, "notes": ["Our DFT code projects the states on free atoms' orbitals, made orthogonal by Löwdin's method, and our own script averages over energy, so counts and shares are approximate.", "A shell's centre is the mean energy of the middle 80% of its filled states, over all its element's atoms, and its marks are the means around their 10% and 90% points. Its count includes its share of the bonds, so a formally empty shell has one too.", "Energies are from the Fermi level, and states are counted down to −12 eV, or −17 for Sc 3d, Ga 4s and Ga 4p. A shell may have gaps between its marks, so its centre is a mean and needn't be a level. Weight in a distant band can pull a mark far out, and the centre too.", "Densities of states are of both spins, and are converged to about 5%, except beside narrow peaks and in dips. Those at the Fermi level are averaged over about 0.1 eV, so beside a steep edge they take in its tail.", "The rest of the states lies in shells that aren't named, such as most elements' outer s, or in no orbital, as between the atoms. Most metals' empty p shells aren't projected on, so their neighbours' counts and shares take in part of that weight.", "The d shell of Sc is wide enough to take in part of the neighbours' states, so its weight in the filled states and at the Fermi level can be too high."], "structure": {"cell": {"a": 4.074, "c": 16.473}, "sites": [["Sc", "1a", 0, 0, 0], ["Sc", "2g", 0, 0, 0.2499], ["Ag", "1b", 0, 0, 0.5], ["Ga", "1c", 0.5, 0.5, 0], ["Ga", "1d", 0.5, 0.5, 0.5], ["Ga", "2h", 0.5, 0.5, 0.2432], ["Ga", "4i", 0, 0.5, 0.1248], ["Ga", "4i", 0, 0.5, 0.3775]], "relaxed_in": "r²SCAN", "starting_structure": "a calculated one from the Alexandria database"}, "values": {"filled_shells": {"Sc 3d": {"electrons_per_atom": 2.1, "centre_eV": -2.32, "lower_mark_eV": -6.3, "upper_mark_eV": -0.4}, "Ag 4d": {"electrons_per_atom": 9.7, "centre_eV": -5.65, "lower_mark_eV": -6.7, "upper_mark_eV": -4.0}, "Ga 4s": {"electrons_per_atom": 1.1, "centre_eV": -6.3, "lower_mark_eV": -10.2, "upper_mark_eV": -1.7}, "Ga 4p": {"electrons_per_atom": 2.1, "centre_eV": -4.04, "lower_mark_eV": -8.9, "upper_mark_eV": -0.9}}, "states_at_the_fermi_level_per_eV_per_atom": 0.36, "mean_states_per_eV_per_atom_in_ranges_from_the_fermi_level": {"−1.5 to 0 eV": 0.36, "−0.3 to 0 eV": 0.33, "0 to 0.3 eV": 0.36, "0 to 1.5 eV": 0.45}, "shares_at_the_fermi_level_percent": {"Ga 4p": 43, "Sc 3d": 28, "Ga 4s": 24, "Ag 4d": 1, "the rest": 4}, "states_at_the_fermi_level_per_eV_per_atom_of_its_element": {"Sc 3d": 0.53, "Ag 4d": 0.061, "Ga 4s": 0.11, "Ga 4p": 0.21}}, "ground_state": {"method": "r²SCAN", "program": "our DFT code", "energy_above_hull_meV_per_atom": 57, "magnetic_order": "none"}, "notes_on_the_results": {"notes": ["Within 1.5 eV of the Fermi level the density of states, per eV and atom and averaged over about 0.1 eV, is highest (0.57) at +1.20 eV. Within 1.5 eV of the Fermi level it is lowest (0.25) at −0.40 eV."]}, "run_times": {"this_property": ["Our DFT code, r²SCAN single point with density of states (16 atoms, 243 k-points, 1,024-point k-mesh for the density of states): 42 s on 16 vCPUs (Intel Xeon)."]}}